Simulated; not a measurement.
{"formula": "CsLaPo2", "space_group": "R-3m", "property": "Bader charges", "method": {"name": "r²SCAN+rVV10, with Bader's analysis of the density", "program": "our DFT code", "known_error": "In our tests on over 100 crystals, our DFT code's and VASP's mean charges of an element differed by 0.01 e in the median, and by about 0.3 e at most, in perchlorates, where our DFT code's match a calculation with all the electrons."}, "notes": ["A Bader charge is not an oxidation state: in a salt it's usually smaller, and in an alloy it also counts how the atoms share the space.", "Our own script averages the atoms' charges, and gives any maximum of the density on a bond between two like atoms of a non-metal or metalloid to those atoms.", "The values leave out spin–orbit coupling.", "The remaining notes are on the crystal's structure and ground state.", "Nearly all the compounds of Po from which the hull is built are copies of like elements' compounds, so a missing competing phase is likelier than usual.", "Without spin–orbit coupling, the gap in r²SCAN+rVV10 of a compound of Pb, Bi or Po can be far wider than the real one, as it is in PbTe and Bi₂Te₃.", "With spin–orbit coupling a gap in r²SCAN+rVV10 is usually too narrow, so it needn't be nearer the real one than the gap without."], "values": {"mean_charges_e": {"Cs": 0.74, "La": 1.7, "Po": -1.22}, "mean_basin_volumes_Å3": {"Cs": 42.0, "La": 25.1, "Po": 56.9}}, "structure": {"cell": {"a": 4.815, "c": 27.084}, "sites": [["Cs", "3a", 0, 0, 0], ["La", "3b", 0, 0, 0.5], ["Po", "6c", 0, 0, 0.2338]], "relaxed_in": "r²SCAN+rVV10", "starting_structure": "a guess, made by putting other elements into another crystal's structure, with its cell estimated from like compounds, by learned potentials and a fit to DFT's volumes"}, "ground_state": {"method": "r²SCAN+rVV10", "program": "our DFT code", "energy_above_hull_meV_per_atom": 0, "magnetic_order": "none"}, "run_times": {"this_property": ["Our DFT code, r²SCAN+rVV10 single point with Bader charges (4 atoms, 256 k-points): 16 s on 4 vCPUs (Intel Xeon)."]}}